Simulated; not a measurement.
{"formula": "V4ZnSnC2", "space_group": "P-6m2", "property": "electric field gradients and quadrupole couplings", "method": {"name": "r²SCAN", "program": "dft", "known_error": "In our tests on 74 crystals, none a known magnet or with a U, 83 quadrupole couplings lay typically 10% from the measured ones, but small ones can be far off, and in four salts with nearly degenerate d orbitals Fe's Mössbauer splittings were mostly 1.6 to 3 times too large."}, "notes": ["The gradients are for atoms at rest. Vzz is the tensor's principal value of largest size. A coupling is the size of eQVzz/h, for the isotope's tabulated quadrupole moment Q (Stone, IAEA, INDC(NDS)-0833, 2021). A site's number counts its element's sites in the structure's order.", "Spin–orbit coupling is left out, which can move the gradients at and beside Sn. In our tests it moved some heavy elements' by next to nothing, and Bi's in Bi₂Se₃ by over half.", "The gradients are those of the magnetic state, whose order, uneven filling of the orbitals or slight distortion can give a site a gradient or an asymmetry that the structure's symmetry forbids. Where it makes a site's atoms differ, the largest is given. An NQR line leaves out the hyperfine field of that order, which would split it.", "The remaining notes are on the crystal's structure and ground state.", "r²SCAN puts grey tin, the reference for Sn, about 0.1 eV per atom too far below white tin, the metal (against the real difference in Mehl et al., arXiv:2010.07168). So a metal's formation energy can be about 0.1 eV too high for each Sn atom, as our fit to measured intermetallics also finds, with a wide scatter. That changes its energy above the hull only where elemental Sn is a competing phase."], "caution": "Some of these results are doubtful; see the notes after them.", "structure": {"cell": {"a": 2.998, "c": 13.032}, "sites": [["V", "2g", 0, 0, 0.3255], ["V", "2h", "1/3", "2/3", 0.1633], ["Zn", "1a", 0, 0, 0], ["Sn", "1d", "1/3", "2/3", 0.5], ["C", "2i", "2/3", "1/3", 0.2425]], "relaxed_in": "r²SCAN", "starting_structure": "a calculated one from the Open Quantum Materials Database"}, "values": {"sites": {"V1": {"Vzz_1e21_V_per_m2": 0.4, "asymmetry": 0.48, "Vzz_axis": "at 43° to its shortest bond (to C)", "isotope": "51V", "quadrupole_coupling_size_MHz": 0.507, "highest_NQR_line_MHz": 0.106}, "V2": {"Vzz_1e21_V_per_m2": 1.19, "asymmetry": 0.09, "Vzz_axis": "at 46° to its shortest bond (to C)", "isotope": "51V", "quadrupole_coupling_size_MHz": 1.49, "highest_NQR_line_MHz": 0.32}, "Zn": {"Vzz_1e21_V_per_m2": -7.4, "asymmetry": 0.03, "isotope": "67Zn", "quadrupole_coupling_size_MHz": 21.8, "highest_NQR_line_MHz": 6.54}, "Sn": {"Vzz_1e21_V_per_m2": -26.4, "asymmetry": 0.04}, "C": {"Vzz_1e21_V_per_m2": 0.21, "asymmetry": 0.31}}}, "ground_state": {"method": "r²SCAN", "program": "dft", "energy_above_hull_meV_per_atom": 51, "magnetic_order": "antiferromagnetic"}, "notes_on_the_results": {"notes": ["By Löwdin's projections, V1's d orbitals hold 3.95 electrons, and dxy + dx²−y² − (dxz + dyz)/2 − dz² is −0.06, with z along the axis of Vzz; V2's d orbitals hold 3.95 electrons, and dxy + dx²−y² − (dxz + dyz)/2 − dz² is −0.05, with z along the axis of Vzz. These counts move charge from anions to cations, so they compare only between sites with like neighbours, and to about 0.03 electron. A positive imbalance makes Vzz more positive, but uneven p orbitals, which aren't counted, often outweigh it.", "At Zn, Sn and C, a coarser mesh of k-points may change the gradient by up to a quarter, or by 0.04 × 10²¹ V/m² where it is small.", "The remaining notes are on the crystal's structure and ground state.", "DFT often gives a metal weak moments that the real one lacks, so this one's may not be real."]}, "run_times": {"this_property": ["r²SCAN single point with electric field gradients, 2 runs (16 atoms, spin-polarised): 60 s (480 k-points) and 2.6 min (1,152 k-points) on 16 vCPUs (AMD EPYC).", "r²SCAN single point (16 atoms, 648 k-points, spin-polarised): 1.8 min on 16 vCPUs (AMD EPYC).", "Together these used 88 vCPU-minutes."]}}